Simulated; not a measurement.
{"formula": "NbNiAs2", "space_group": "Pnma", "property": "phonon-limited electrical resistivity", "method": {"name": "Harmonic phonons and their coupling to the electrons by linear response in r²SCAN, without spin–orbit coupling, and then the Boltzmann equation, whose result our own script scales to the converged plasma energy", "program": "dft", "known_error": "In our tests it gave 0.35 to 1.6 times the measured resistivities of 37 compounds, and typically 0.85 times."}, "notes": ["The mesh of phonons stands for a supercell 11 Å wide. The electrons' smearing of 0.4 eV, with which the phonons were calculated, can hide a weak charge-density wave. For the sums over the Fermi surface, the phonons and their coupling were interpolated onto a much denser mesh.", "The resistivity that is given without an axis is the inverse of the conductivity's mean over directions, the mean free path is a mean too, and the plasma energy a root mean square.", "In our tests on 20 superconductors, λ in r²SCAN was typically 1.5 times the value inferred from experiment."], "caution": "Some of these results are doubtful; see the notes after them.", "values": {"resistivity_300K_microohm_cm": 49, "resistivity_by_axis_300K_microohm_cm": {"a": 44, "b": 42, "c": 65}, "resistivity_rise_300K_percent_per_K": 0.37, "resistivity_77K_microohm_cm": 6.7, "resistivity_of_8nm_wire_along_best_of_three_axes_300K_microohm_cm": 64, "current_weighted_mean_free_path_300K_nm": 5.7, "drude_lifetime_300K_fs": 14, "electronic_thermal_conductivity_by_wiedemann_franz_300K_W_per_m_K": 15, "plasma_energy_eV": 2.7, "plasma_energy_by_axis_eV": {"a": 2.8, "b": 2.9, "c": 2.4}, "root_mean_square_fermi_speed_1e6_m_per_s": 0.35, "states_of_both_spins_at_fermi_level_per_eV_per_atom": 0.36, "electron_phonon_coupling_lambda": 0.3, "transport_electron_phonon_coupling": 0.31, "phonon_energy_below_which_half_of_the_transport_coupling_lies_meV": 19, "phonon_energy_below_which_half_of_the_resistivity_at_77K_lies_meV": 16}, "structure": {"cell": {"a": 5.611, "b": 3.5, "c": 12.578}, "sites": [["Nb", "4c", 0.0074, 0.25, 0.1711], ["Ni", "4c", 0.0191, 0.25, 0.4117], ["As", "4c", 0.1474, 0.25, 0.6907], ["As", "4c", 0.1999, 0.25, 0.9629]], "relaxed_in": "r²SCAN", "starting_structure": "a measured one from the Crystallography Open Database"}, "ground_state": {"method": "r²SCAN", "program": "dft", "energy_above_hull_meV_per_atom": 0, "magnetic_order": "none"}, "notes_on_the_results": {"notes": ["In μΩ cm, the resistivity is 1207 times the transport coupling, λ_tr, over the square of the plasma energy in eV, times 0.95 for how fully 300 K excites the phonons, and times 1.02 for the rest: the current favours the states that scatter least, and the bands change within kT of the Fermi level. The rise with temperature and the value at 77 K are by Ziman's formula, which at 77 K lay 10 to 80% above the full Boltzmann equation in our tests.", "The wire is a square one along b, the best of three directions at right angles, whose walls scatter every electron diffusely. Wires in other directions may differ: in our two tests on cubic metals, they gave up to 7% more in NiAl, and about twice as much in ReO₃.", "The mean free path isn't scaled to the converged plasma energy, and its convergence with the mesh for the Fermi surface wasn't checked. With an eighth of the points on the mesh for the Fermi surface, the resistivity comes out within 1%, and the wire's differs by under 1%. The full mesh's density of states is within 3% of the converged one. The phonons' own mesh wasn't refined. At q = (0, 0, 0.5), q = (0, 0.5, 0), q = (0, 0.5, 0.5), q = (0.5, 0, 0), q = (0.5, 0, 0.5) and q = (0.5, 0.5, 0.5) in the reciprocal axes of the cell that is given, where a distortion would double the primitive cell, the phonons are merely interpolated, so an instability there could be missed."]}, "run_times": {"this_property": ["r²SCAN single point (16 atoms, 40 k-points): 17 s on 4 vCPUs (Intel Xeon).", "r²SCAN single point (16 atoms, 360 k-points): 24 s on 16 vCPUs (Intel Xeon).", "r²SCAN relaxation (16 atoms, 160 k-points, 2 steps): 13 s on 16 vCPUs (Intel Xeon).", "r²SCAN DFPT electron–phonon coupling with its ground state, Boltzmann resistivity and Eliashberg equations (16 atoms, 162 k-points, 6-point q-mesh, 3,072-point fine k- and q-mesh): 1.8 h on 60 vCPUs (Intel Xeon).", "Together these used 106 vCPU-hours."]}}